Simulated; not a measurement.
{"formula": "AgGaS2", "space_group": "I-42d", "property": "sound speeds, the Debye temperature, and rough estimates of the thermal conductivity", "method": {"name": "Christoffel's equation for sound, starting from the crystal as relaxed in BLYP", "program": "dft", "run_in": "BLYP", "by_quantity": ["Debye temperature, longitudinal speed of sound, transverse speed of sound: BLYP, from the elastic constants"], "in_general": "The elastic constants, from strained cells in the ground state's own method, give the speeds and the Debye temperature. Cahill's model gives the conductivity of a glass, and Slack's formula a rough one for the crystal, with no scattering calculated and the anharmonicity guessed from Poisson's ratio. In our test on 51 measured crystals, with r²SCAN's elastic constants, Slack's was typically off by a factor of 2.6, either way. The ground state's own program gives the stresses. Our own scripts fit the elastic constants to them, and apply the published formulas."}, "values": {"longitudinal_sound_speed_of_a_polycrystal_in_km/s": 4.32, "shear_sound_speed_of_a_polycrystal_in_km/s": 2.25, "Debye_mean_of_the_sound_speeds_in_km/s": 2.49, "highest_sound_speed_in_any_direction_in_km/s": 4.58, "lowest_sound_speed_in_any_direction_in_km/s": 1.76, "acoustic_impedance_of_a_polycrystal_in_MRayl": 18.4, "Debye_temperature_from_the_elastic_constants_in_K": 259, "least_lattice_thermal_conductivity_at_300_K_by_Cahill's_model_in_W/(m_K)": 0.56, "lattice_thermal_conductivity_at_300_K_by_Slack's_formula_in_W/(m_K)": 2.2}, "structure": {"cell": {"a": 5.901, "c": 10.838}, "sites": [["Ag", "4a", 0, 0, 0], ["Ga", "4b", 0, 0, 0.5], ["S", "8d", 0.2898, 0.25, 0.125]], "relaxed_in": "BLYP", "starting_structure": "a measured one from the Crystallography Open Database"}, "notes_on_the_results": {"notes": ["Sound, from the elastic constants by the DFT code's BLYP: in a polycrystal 4.32 km/s lengthwise and 2.25 in shear, from a bulk modulus of 50.7 GPa, a shear modulus of 21.5 GPa and a density of 4.25 g/cm³. Its acoustic impedance is 18.4 MRayl.", "The three waves' speeds in km/s are 4.09, 2.65 and 2.58 along a; 3.91, 2.58 and 2.58 along c. Over all directions they range from 1.76 to 4.58.", "Debye temperature: 259 K, from a mean speed of 2.49 km/s, which is over the single crystal's directions and weights the slowest waves most.", "Cahill's model gives 0.56 W/(m K) at 300 K for the conductivity that its lattice would have as a glass, which is roughly the least that it could have.", "Slack's formula gives 2.2 W/(m K) at 300 K, for 8 atoms in the primitive cell and a Grüneisen parameter of 1.87, which is only guessed from Poisson's ratio, 0.31. No scattering of phonons was calculated."]}, "run_times": {"this_calculation": ["BLYP relaxation in a fixed cell for the elastic constants, 2 runs (8 atoms, 288 k-points, 5 steps): 25 to 34 s each on 16 vCPUs (Intel Xeon).", "BLYP relaxation in a fixed cell for the elastic constants, 3 runs (8 atoms, 288 k-points): from 19 s (2 steps) to 2.4 min (5 steps) on 4 vCPUs (Intel Xeon), summing to 4.9 min.", "Together these used 35 vCPU-minutes."]}}